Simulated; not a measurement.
{"formula": "InTi4N3", "space_group": "P6_3/mmc", "property": "electric field gradients and quadrupole couplings", "method": {"name": "r²SCAN", "program": "dft", "known_error": "In our tests on 74 crystals, 83 quadrupole couplings of various elements lay typically 10% from the measured ones, and within 25% four times in five, though small ones can be far off."}, "notes": ["The gradients are for atoms at rest. Vzz is the tensor's principal value of largest size. A coupling is the size of eQVzz/h, for the isotope's tabulated quadrupole moment Q (Stone, IAEA, INDC(NDS)-0833, 2021). A site's number counts its element's sites in the structure's order.", "Spin–orbit coupling is left out, which can move the gradients at and beside In. In our tests it moved some heavy elements' by next to nothing, and Bi's in Bi₂Se₃ by over half."], "structure": {"cell": {"a": 3.02, "c": 23.909}, "sites": [["In", "2c", "1/3", "2/3", 0.25], ["Ti", "4e", 0, 0, 0.1492], ["Ti", "4f", "1/3", "2/3", 0.0523], ["N", "2a", 0, 0, 0], ["N", "4f", "1/3", "2/3", 0.6026]], "relaxed_in": "r²SCAN", "starting_structure": "a calculated one, made by putting other elements into a structure from the Materials Project or the Crystallography Open Database and relaxing it with the learned potential PET-OMat"}, "values": {"sites": {"In": {"Vzz_1e21_V_per_m2": -20.7, "asymmetry": 0.0, "Vzz_axis": "along c", "isotope": "115In", "quadrupole_coupling_size_MHz": 386, "highest_NQR_line_MHz": 64.3}, "Ti1": {"Vzz_1e21_V_per_m2": 1.82, "asymmetry": 0.0, "isotope": "49Ti", "quadrupole_coupling_size_MHz": 10.9, "highest_NQR_line_MHz": 2.34}, "Ti2": {"Vzz_1e21_V_per_m2": -0.3, "asymmetry": 0.0, "isotope": "49Ti", "quadrupole_coupling_size_MHz": 1.8, "highest_NQR_line_MHz": 0.386}, "N1": {"Vzz_1e21_V_per_m2": -0.44, "asymmetry": 0.0, "isotope": "14N", "quadrupole_coupling_size_MHz": 0.22, "highest_NQR_line_MHz": 0.165}, "N2": {"Vzz_1e21_V_per_m2": 0.11, "asymmetry": 0.0, "isotope": "14N", "quadrupole_coupling_size_MHz": 0.056, "highest_NQR_line_MHz": 0.042}}}, "ground_state": {"method": "r²SCAN", "program": "dft", "energy_above_hull_meV_per_atom": 0, "magnetic_order": "none"}, "notes_on_the_results": {"notes": ["By Löwdin's projections, In's p orbital along the axis of Vzz holds 1.08 electrons, and the two across it 0.68 each on average. These counts move charge from anions to cations, so they compare only between sites with like neighbours, and to about 0.03 electron. In our tests such counts followed large changes of a gradient, but not always those of about 10%.", "At Ti1, Ti2, N1 and N2, a coarser mesh of k-points may change the gradient by up to a quarter, or by 0.04 × 10²¹ V/m² where it is small."]}, "run_times": {"this_property": ["r²SCAN single point with electric field gradients (16 atoms, 1,323 k-points): 8 s on 16 vCPUs (AMD EPYC).", "r²SCAN single point with electric field gradients (16 atoms, 768 k-points): 13 s on 4 vCPUs (AMD EPYC).", "r²SCAN single point (16 atoms, 768 k-points): 25 s on 4 vCPUs (AMD EPYC).", "Together these used 4.7 vCPU-minutes."]}}